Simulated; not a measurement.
{"material": "amorphous SiO₂/largely crystalline HfO₂ with an oxide layer of 75% Ca and 25% Ti", "family": "dipole layers between amorphous silica and largely crystalline hafnia", "design": {"dopant": "Ti", "codopant": "Ca", "share": 75}, "added_cations_1e14_per_cm2": {"Ca": 5.44, "Ti": 1.81}, "method": "Learned potentials made this structure. NEP89 quenched the two films, and PET-MAD relaxed them, and then, with every mass set to 25 u, melted the middle of the stack at 5000 K, held it at 3200 K for 4.5 ps, cooled it to 1400 K in 9 ps and then to 100 K, and relaxed it. r²SCAN at 500 eV (PAW, Γ point, dipole correction) then relaxed it for up to 12 steps, towards 0.12 eV/Å. Atoms tagged 0 stayed where the potentials put them, and those tagged 2 moved as one body. The undoped stacks' and crystalline oxides' values were calculated beforehand in the DFT code, with the same PAW files. A threshold shift is the vacuum step of a blank, which is the same stack with a layer of HfO₂, less this stack's.", "check_against_measurements": "This method missed its check: for six elements, differences between mean shifts were 0.32 V off, where 0.25 was allowed and predicting no change gives 0.44. That supports a large change's direction, and not its size. The other quantities are unchecked. No measured shift was compared for Ca. Measured with Ti alone, in other stacks: about +0.25 V for 1 nm of its oxide (Maeng et al., Applied Physics Letters 96, 082905, 2010).", "limits": "There is no silicon channel, gate metal or fixed charge, and the layer was put at the interface by hand. The potentials have no explicit long-range electrostatics. PET-MAD's energies favour large dipoles more than r²SCAN's do, so it probably exaggerates differences between layers. The slab's free faces can set its gap. The melt's height is fixed by an assumed volume for each oxide, which the added thickness mostly repeats.", "note": "This is one small glass. Its step scatters from glass to glass by 0.6 to 1.2 V, depending on the layer, so only the mean of many is a prediction. A state's shares are as the DFT code divides it among the atoms, and another division would give other shares.", "zero_of_the_shifts": "The blank only adds HfO₂ to HfO₂, which should shift nothing, yet its vacuum step lies 0.26 ± 0.05 V from that of the stack with no layer, for an unknown cause. So the zero of these shifts is unsure by about that much, and those from the blank were mostly more negative than the measured ones.", "threshold_shift_of_all_cells_V": {"mean": -0.563, "standard_error": 0.072, "cells": 128, "mean_from_the_stack_with_no_layer": -0.298}, "r2SCAN": {"vacuum_step_hafnia_less_silica_eV": 0.805, "slab_gap_eV": 1.85, "highest_filled_state_shares": {"Si": 0.0, "O": 0.95, "Hf": 0.04, "Ti": 0.0, "Ca": 0.0}, "lowest_empty_state_shares": {"Si": 0.03, "O": 0.21, "Hf": 0.0, "Ti": 0.76, "Ca": 0.0}, "threshold_shift_V": -2.406, "largest_force_left_eV_per_angstrom": 0.105, "dopants": {"Ca": {"effective_coordination_number": 4.81, "oxygen_bond_angstrom": 2.352, "share_of_its_oxygens_on_Si": 0.4, "share_of_its_oxygens_on_Hf": 0.76}, "Ti": {"effective_coordination_number": 4.54, "oxygen_bond_angstrom": 1.88, "share_of_its_oxygens_on_Si": 0.6, "share_of_its_oxygens_on_Hf": 0.4}}, "Si_O_Si_bridges": 42, "oxygens_on_one_Si": 12, "O_O_bonds": 0}, "structure_from_the_learned_potentials": {"cell_angstrom": [10.5, 10.5, 29.0], "elements": "Si Si Si Si O Si O O O O O O O O Si O Si O O O O Si Si O Si O Si Si O Si O Si O O Si O O Si Si O Si O O O Si O Si O O O O O O O O Si O O O Si O O O O O O Si O O O Si O O O O Hf Hf Hf O O Hf O Hf O Hf O O Hf O O Hf Hf O O Hf Hf O O Hf Hf O O O O Hf O O Hf O Hf O O Hf O O O O O O O Hf O O O O Hf Hf O O O O O Hf Hf O O O O O O O O Hf Hf Ti O O Ca O Ca O O Ca O Ti O Ca Ca O Ca O O", "tags": "101101010100101010011001100100000010100100011100110111110010110101011110122222222111122111122121111111221112212121212212111211212211122212122222111111111111111111", "positions_angstrom": [[5.618, 0.982, 10.921], [0.029, 0.477, 6.396], [4.157, 0.85, 13.524], [1.328, 0.96, 9.958], [0.359, 4.674, 5.757], [9.413, 2.565, 11.129], [9.82, 3.483, 7.779], [8.789, 1.406, 12.022], [0.684, 6.24, 7.966], [8.238, 9.564, 13.005], [0.181, 1.954, 5.744], [3.672, 9.9, 8.048], [0.107, 7.572, 10.137], [10.15, 7.222, 5.768], [4.778, 3.676, 9.696], [7.643, 7.976, 5.846], [10.342, 6.192, 9.342], [6.54, 6.491, 7.644], [8.519, 3.264, 5.476], [4.496, 10.472, 10.344], [5.397, 6.495, 14.33], [5.299, 6.483, 8.656], [2.772, 0.63, 7.446], [3.121, 2.118, 13.118], [8.249, 10.388, 11.686], [7.267, 3.893, 7.698], [9.726, 9.904, 8.917], [3.245, 3.555, 12.33], [4.418, 3.445, 8.147], [9.18, 8.419, 6.272], [9.658, 9.838, 5.596], [4.358, 3.107, 6.577], [4.987, 6.878, 5.565], [2.139, 1.494, 8.675], [0.432, 4.827, 11.979], [1.559, 10.446, 6.604], [6.626, 4.029, 14.252], [0.732, 6.16, 6.336], [6.57, 6.749, 6.055], [5.182, 7.98, 9.34], [3.713, 6.039, 6.228], [9.44, 8.628, 7.891], [3.912, 6.239, 7.832], [5.718, 2.422, 10.17], [4.064, 9.18, 9.474], [4.37, 4.577, 12.894], [8.556, 4.02, 8.653], [9.779, 0.637, 7.84], [6.942, 0.115, 10.753], [10.487, 6.044, 12.927], [2.232, 6.563, 5.835], [0.228, 2.069, 10.328], [5.376, 5.231, 9.747], [0.708, 8.579, 12.622], [8.413, 3.179, 10.022], [0.808, 7.282, 13.625], [7.074, 5.351, 5.405], [8.817, 5.601, 8.976], [9.765, 3.703, 12.259], [9.993, 3.36, 6.167], [0.472, 5.086, 10.392], [1.818, 0.222, 11.282], [3.708, 4.437, 5.88], [0.829, 9.968, 9.277], [3.584, 1.677, 6.488], [1.8, 4.225, 12.532], [7.146, 3.866, 6.073], [3.508, 3.502, 10.717], [2.956, 8.393, 10.442], [9.187, 9.867, 10.411], [5.217, 4.856, 14.283], [5.812, 2.971, 5.843], [0.814, 5.587, 19.918], [0.759, 6.683, 23.542], [7.762, 6.683, 23.535], [4.262, 0.064, 22.064], [6.011, 2.729, 23.165], [7.762, 0.066, 22.066], [6.012, 4.199, 21.772], [9.514, 6.728, 21.579], [9.511, 2.728, 23.172], [9.573, 5.701, 18.041], [4.222, 9.602, 18.218], [2.284, 3.105, 17.623], [6.252, 7.419, 16.002], [6.013, 6.727, 21.579], [9.512, 4.2, 21.781], [6.125, 2.457, 15.622], [0.715, 8.134, 19.659], [7.752, 5.666, 20.014], [7.862, 9.661, 18.126], [7.762, 5.314, 22.062], [7.758, 3.876, 23.592], [4.286, 5.598, 19.915], [0.762, 5.316, 22.068], [9.468, 7.004, 19.509], [4.241, 2.812, 19.552], [2.386, 7.059, 13.816], [0.844, 4.539, 18.066], [2.501, 1.845, 19.412], [5.879, 2.718, 17.502], [6.04, 0.097, 18.03], [2.508, 1.48, 21.582], [2.51, 9.452, 21.781], [9.363, 1.722, 19.546], [0.813, 0.369, 19.833], [2.699, 0.507, 17.892], [0.76, 0.066, 22.068], [6.013, 1.476, 21.582], [6.037, 6.638, 19.514], [2.508, 6.73, 21.584], [0.93, 10.273, 16.073], [4.262, 5.315, 22.063], [7.743, 2.759, 19.433], [4.263, 6.681, 23.538], [0.485, 2.922, 19.311], [9.511, 9.451, 21.776], [4.262, 3.874, 23.59], [7.802, 0.24, 19.959], [6.012, 9.448, 21.775], [5.98, 1.76, 19.372], [4.704, 8.639, 16.396], [7.61, 8.062, 19.263], [0.761, 1.434, 23.543], [0.051, 4.886, 16.013], [0.748, 9.683, 18.101], [2.511, 2.728, 23.168], [2.361, 5.806, 17.861], [7.76, 9.125, 23.592], [0.758, 9.126, 23.593], [5.896, 6.252, 17.527], [8.107, 6.253, 15.59], [2.493, 7.024, 19.436], [2.51, 7.979, 23.169], [4.262, 9.123, 23.592], [0.762, 3.876, 23.595], [3.63, 9.842, 13.53], [7.762, 1.433, 23.542], [4.223, 0.31, 19.937], [4.261, 1.432, 23.537], [2.512, 4.201, 21.779], [9.511, 1.479, 21.585], [6.012, 7.977, 23.165], [9.51, 7.977, 23.165], [9.674, 6.535, 16.325], [7.49, 8.984, 16.231], [4.584, 1.237, 15.049], [8.844, 3.974, 14.628], [5.393, 1.177, 12.51], [2.323, 1.638, 15.988], [2.42, 8.496, 17.855], [0.147, 7.651, 15.052], [4.251, 4.386, 17.822], [4.434, 8.069, 19.439], [1.219, 8.886, 10.933], [7.988, 1.908, 15.326], [2.526, 8.642, 15.539], [9.116, 10.221, 15.042], [4.523, 4.1, 15.519], [4.112, 7.784, 12.729], [9.43, 0.438, 17.908], [9.688, 8.262, 17.644]]}, "structure_after_r2SCAN": {"cell_angstrom": [10.5, 10.5, 29.0], "elements": "Si Si Si Si O Si O O O O O O O O Si O Si O O O O Si Si O Si O Si Si O Si O Si O O Si O O Si Si O Si O O O Si O Si O O O O O O O O Si O O O Si O O O O O O Si O O O Si O O O O Hf Hf Hf O O Hf O Hf O Hf O O Hf O O Hf Hf O O Hf Hf O O Hf Hf O O O O Hf O O Hf O Hf O O Hf O O O O O O O Hf O O O O Hf Hf O O O O O Hf Hf O O O O O O O O Hf Hf Ti O O Ca O Ca O O Ca O Ti O Ca Ca O Ca O O", "tags": "101101010100101010011001100100000010100100011100110111110010110101011110122222222111122111122121111111221112212121212212111211212211122212122222111111111111111111", "positions_angstrom": [[5.638, 1.042, 10.908], [0.029, 0.477, 6.396], [4.176, 1.018, 13.516], [1.333, 1.0, 9.97], [0.359, 4.674, 5.757], [9.46, 2.629, 11.153], [9.82, 3.483, 7.779], [8.881, 1.434, 12.022], [0.684, 6.24, 7.966], [8.223, 9.631, 13.008], [0.181, 1.954, 5.744], [3.672, 9.9, 8.048], [0.11, 7.618, 10.083], [10.15, 7.222, 5.768], [4.776, 3.706, 9.689], [7.643, 7.976, 5.846], [10.338, 6.216, 9.342], [6.54, 6.491, 7.644], [8.519, 3.264, 5.476], [4.556, 10.475, 10.335], [5.409, 6.716, 14.214], [5.299, 6.483, 8.656], [2.772, 0.63, 7.446], [3.142, 2.283, 13.097], [8.274, 10.441, 11.688], [7.267, 3.893, 7.698], [9.726, 9.904, 8.917], [3.278, 3.708, 12.302], [4.418, 3.445, 8.147], [9.18, 8.419, 6.272], [9.658, 9.838, 5.596], [4.358, 3.107, 6.577], [4.987, 6.878, 5.565], [2.139, 1.494, 8.675], [0.45, 4.925, 11.986], [1.559, 10.446, 6.604], [6.653, 4.281, 14.176], [0.732, 6.16, 6.336], [6.57, 6.749, 6.055], [5.206, 7.996, 9.305], [3.713, 6.039, 6.228], [9.44, 8.628, 7.891], [3.912, 6.239, 7.832], [5.727, 2.46, 10.123], [4.094, 9.195, 9.471], [4.432, 4.744, 12.759], [8.556, 4.02, 8.653], [9.779, 0.637, 7.84], [6.98, 0.216, 10.751], [10.497, 6.174, 12.892], [2.232, 6.563, 5.835], [0.282, 2.143, 10.346], [5.401, 5.243, 9.731], [0.604, 8.714, 12.537], [8.44, 3.193, 10.031], [0.827, 7.436, 13.553], [7.074, 5.351, 5.405], [8.817, 5.601, 8.976], [9.8, 3.784, 12.265], [9.993, 3.36, 6.167], [0.484, 5.133, 10.389], [1.87, 0.241, 11.255], [3.708, 4.437, 5.88], [0.82, 10.007, 9.286], [3.584, 1.677, 6.488], [1.837, 4.375, 12.527], [7.146, 3.866, 6.073], [3.497, 3.559, 10.684], [2.992, 8.41, 10.421], [9.165, 9.886, 10.391], [5.233, 5.081, 14.173], [5.812, 2.971, 5.843], [0.856, 6.025, 19.749], [0.785, 7.148, 23.38], [7.789, 7.148, 23.373], [4.288, 0.529, 21.903], [6.037, 3.194, 23.003], [7.788, 0.531, 21.904], [6.038, 4.664, 21.611], [9.54, 7.192, 21.418], [9.537, 3.193, 23.01], [9.576, 6.063, 17.918], [4.252, 10.041, 18.031], [2.324, 3.517, 17.476], [6.274, 7.778, 15.844], [6.039, 7.192, 21.418], [9.538, 4.664, 21.619], [6.153, 2.709, 15.545], [0.737, 8.568, 19.49], [7.784, 6.114, 19.848], [7.863, 10.084, 17.975], [7.788, 5.779, 21.9], [7.784, 4.341, 23.431], [4.298, 6.055, 19.74], [0.788, 5.781, 21.906], [9.482, 7.416, 19.356], [4.285, 3.241, 19.387], [2.412, 7.25, 13.632], [0.889, 4.948, 17.923], [2.554, 2.263, 19.259], [5.962, 3.171, 17.372], [6.067, 0.543, 17.813], [2.534, 1.944, 21.421], [2.537, 9.917, 21.619], [9.402, 2.135, 19.386], [0.842, 0.798, 19.675], [2.718, 0.924, 17.722], [0.786, 0.531, 21.906], [6.04, 1.941, 21.42], [6.067, 7.079, 19.367], [2.534, 7.195, 21.422], [0.957, 10.625, 15.905], [4.288, 5.78, 21.902], [7.798, 3.187, 19.272], [4.289, 7.146, 23.376], [0.513, 3.338, 19.157], [9.537, 9.916, 21.614], [4.288, 4.339, 23.429], [7.804, 0.682, 19.782], [6.038, 9.913, 21.614], [6.034, 2.19, 19.232], [4.721, 8.971, 16.218], [7.632, 8.499, 19.112], [0.787, 1.898, 23.381], [0.07, 5.22, 15.907], [0.775, 10.082, 17.98], [2.538, 3.193, 23.006], [2.388, 6.238, 17.681], [7.786, 9.59, 23.431], [0.784, 9.591, 23.432], [5.942, 6.638, 17.37], [8.138, 6.587, 15.439], [2.542, 7.445, 19.273], [2.536, 8.443, 23.007], [4.288, 9.588, 23.43], [0.788, 4.341, 23.433], [3.629, 10.026, 13.48], [7.788, 1.898, 23.38], [4.251, 0.742, 19.753], [4.287, 1.897, 23.375], [2.538, 4.666, 21.617], [9.537, 1.944, 21.424], [6.038, 8.442, 23.003], [9.537, 8.442, 23.004], [9.678, 6.886, 16.232], [7.5, 9.337, 16.099], [4.621, 1.435, 15.016], [8.84, 4.308, 14.647], [5.399, 1.309, 12.473], [2.335, 2.042, 15.846], [2.46, 8.918, 17.717], [0.257, 7.902, 14.974], [4.286, 4.802, 17.669], [4.496, 8.516, 19.24], [1.25, 8.914, 10.904], [8.024, 2.19, 15.247], [2.51, 8.927, 15.429], [9.183, 10.544, 14.996], [4.482, 4.313, 15.363], [4.2, 7.996, 12.696], [9.464, 0.81, 17.742], [9.71, 8.626, 17.468]]}, "run_times": ["melt and quench of 2 cells with the learned potential PET-MAD, 64 runs (162 atoms): 3,599 to 6,695 s each on 4 vCPUs (AMD EPYC, Intel Xeon).", "r²SCAN relaxation, 128 runs (162 atoms): 122 to 796 s each on 16 vCPUs (AMD EPYC, Intel Xeon).", "HSE06 single point, 4 runs (162 atoms): 448 to 781 s each on 16 vCPUs (AMD EPYC, Intel Xeon)."]}